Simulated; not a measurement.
{"series": "HfO2 with 1 X on cation sites and 2 Nb on cation sites, in a cell of 32 formula units, stress-free", "what_changes": "the element X", "about": "These values are gathered from the members' own records, and the series may have further members that aren't given here. A pair of members is compared in the methods that have both. The methods disagree on it if two put it in opposite orders, each by more than any stated margin, and it's otherwise too close to tell if one is within that margin. Signs are counted likewise. A percentage is null where the mean size is within the margin. Agreement between methods doesn't show that they're right.", "quantities": [{"quantity": "the monoclinic (P2₁/c) phase's energy over the polar phase's, in meV per formula unit", "methods_and_checks": ["DFT, from structures that the learned potential PET-MAD proposed. Each semilocal functional has its own relaxations, and any other method is a single point on those of r²SCAN+rVV10. The nearest checks against measurements follow, for r²SCAN+rVV10. The tetragonal phase's energy over the monoclinic's at 0 K, against the heats of that change in hot HfO2 and ZrO2: 28% too high on 2 values (mark 30%); the change is 98% off. This missed our marks. Whether the dopants with which one lab found a high remanent polarisation (Y, La, Sr, Ba, Nd, Sm and Er) favour polar over monoclinic HfO2, at 6.25%, more than those with a low one (Al, Ga, In, Mg, Co and Ni): 42 of 42 pairs go the right way. This met our marks. The order within either group wasn't tested. Which way HfO2's phases move with more Y, Sr, Ba, Mg or Ce, against experiment: 5 of 6 go the right way. This met our marks. The wrong one is Mg's."], "members": [{"member": "Mg", "r²SCAN+rVV10": -42.6, "r²SCAN": -59.4, "PBEsol": -58.7, "LDA": -47.8, "HSE06": -67.3}, {"member": "Ca", "r²SCAN+rVV10": -40.6, "r²SCAN": -57.4, "PBEsol": -57.1, "LDA": -46.3, "HSE06": -65.2}, {"member": "Sr", "r²SCAN+rVV10": -37.5, "r²SCAN": -53.9, "PBEsol": -53.9, "LDA": -42.9, "HSE06": -61.8}, {"member": "Ba", "r²SCAN+rVV10": -35.3, "r²SCAN": -50.9, "PBEsol": -50.9, "LDA": -40.5, "HSE06": -58.5}], "agreement": {"margin": 2.0, "all methods": {"on_each_member's_sign": {"agree": 4, "disagree": 0}, "on_each_pair's_order": {"agree": 5, "disagree": 0, "too_close_to_tell": 1}}, "r²SCAN against r²SCAN+rVV10": {"on_each_member's_sign": {"agree": 4, "disagree": 0}, "on_each_pair's_order": {"agree": 5, "disagree": 0, "too_close_to_tell": 1}, "mean_difference": -16.4, "mean_absolute_difference_as_percent_of_the_mean_size": 42.1, "mean_absolute_difference_in_changes_between_members_as_percent_of_their_mean_size": 16.0}, "PBEsol against r²SCAN+rVV10": {"on_each_member's_sign": {"agree": 4, "disagree": 0}, "on_each_pair's_order": {"agree": 5, "disagree": 0, "too_close_to_tell": 1}, "mean_difference": -16.1, "mean_absolute_difference_as_percent_of_the_mean_size": 41.4, "mean_absolute_difference_in_changes_between_members_as_percent_of_their_mean_size": 12.0}, "LDA against r²SCAN+rVV10": {"on_each_member's_sign": {"agree": 4, "disagree": 0}, "on_each_pair's_order": {"agree": 5, "disagree": 0, "too_close_to_tell": 1}, "mean_difference": -5.37, "mean_absolute_difference_as_percent_of_the_mean_size": 13.8, "mean_absolute_difference_in_changes_between_members_as_percent_of_their_mean_size": 6.8}, "HSE06 against r²SCAN+rVV10": {"on_each_member's_sign": {"agree": 4, "disagree": 0}, "on_each_pair's_order": {"agree": 5, "disagree": 0, "too_close_to_tell": 1}, "mean_difference": -24.2, "mean_absolute_difference_as_percent_of_the_mean_size": 62.1, "mean_absolute_difference_in_changes_between_members_as_percent_of_their_mean_size": 19.2}}}, {"quantity": "the tetragonal (P4₂/nmc) phase's energy over the polar phase's, in meV per formula unit", "methods_and_checks": ["DFT, from structures that the learned potential PET-MAD proposed. Each semilocal functional has its own relaxations, and any other method is a single point on those of r²SCAN+rVV10. The nearest checks against measurements follow, for r²SCAN+rVV10. The tetragonal phase's energy over the monoclinic's at 0 K, against the heats of that change in hot HfO2 and ZrO2: 28% too high on 2 values (mark 30%); the change is 98% off. This missed our marks. Whether the dopants with which one lab found a high remanent polarisation (Y, La, Sr, Ba, Nd, Sm and Er) favour polar over monoclinic HfO2, at 6.25%, more than those with a low one (Al, Ga, In, Mg, Co and Ni): 42 of 42 pairs go the right way. This met our marks. The order within either group wasn't tested. Which way HfO2's phases move with more Y, Sr, Ba, Mg or Ce, against experiment: 5 of 6 go the right way. This met our marks. The wrong one is Mg's."], "members": [{"member": "Mg", "note": "Its own record lists a doubt. Of the Hf and Zr that could have eight bonds in the tetragonal cell, fewer keep them in r²SCAN (38%) than in r²SCAN+rVV10 (93%). So that cell has distorted there, and part of the difference between the functionals is one of structure.", "r²SCAN+rVV10": 63.7, "PBEsol": 59.9, "LDA": 56.3, "HSE06": 56.0}, {"member": "Ca", "note": "Its own record lists a doubt. The cell that is listed as tetragonal is so only on average. It has distorted with the cell's own period, and only 34% of the Hf and Zr that could have eight bonds keep them. An undistorted tetragonal phase would lie higher.", "r²SCAN+rVV10": 52.2, "r²SCAN": 52.4, "PBEsol": 47.9, "LDA": 45.1, "HSE06": 45.3}, {"member": "Sr", "note": "Its own record lists a doubt. The cell that is listed as tetragonal is so only on average. It has distorted with the cell's own period, and only 34% of the Hf and Zr that could have eight bonds keep them. An undistorted tetragonal phase would lie higher.", "r²SCAN+rVV10": 45.2, "r²SCAN": 45.5, "PBEsol": 41.4, "LDA": 38.5, "HSE06": 38.8}, {"member": "Ba", "note": "Its own record lists a doubt. The cell that is listed as tetragonal is so only on average. It has distorted with the cell's own period, and only 34% of the Hf and Zr that could have eight bonds keep them. An undistorted tetragonal phase would lie higher.", "r²SCAN+rVV10": 43.1, "r²SCAN": 43.0, "PBEsol": 39.3, "LDA": 37.0, "HSE06": 36.2}]}, {"quantity": "the polar phase's gap, in eV", "methods_and_checks": ["DFT, from structures that the learned potential PET-MAD proposed. Each semilocal functional has its own relaxations, and any other method is a single point on those of r²SCAN+rVV10. The gap counts a defect's level. The nearest checks against measurements follow. The HSE06 gap, against a film of Hf0.5Zr0.5O2: 6% too high on 1 value (mark 10%). This met our marks."], "members": [{"member": "Mg", "r²SCAN+rVV10": 3.49, "r²SCAN": 3.51, "PBEsol": 3.09, "LDA": 3.1, "HSE06": 4.6}, {"member": "Ca", "r²SCAN+rVV10": 3.5, "r²SCAN": 3.51, "PBEsol": 3.09, "LDA": 3.11, "HSE06": 4.6}, {"member": "Sr", "r²SCAN+rVV10": 3.45, "r²SCAN": 3.47, "PBEsol": 3.06, "LDA": 3.06, "HSE06": 4.56}, {"member": "Ba", "r²SCAN+rVV10": 3.17, "r²SCAN": 3.22, "PBEsol": 2.81, "LDA": 2.77, "HSE06": 4.26}], "agreement": {"margin": 0.03, "all methods": {"on_each_member's_sign": {"agree": 4, "disagree": 0}, "on_each_pair's_order": {"agree": 3, "disagree": 0, "too_close_to_tell": 3}}, "r²SCAN against r²SCAN+rVV10": {"on_each_member's_sign": {"agree": 4, "disagree": 0}, "on_each_pair's_order": {"agree": 5, "disagree": 0, "too_close_to_tell": 1}, "mean_difference": 0.025, "mean_absolute_difference_as_percent_of_the_mean_size": 0.7, "mean_absolute_difference_in_changes_between_members_as_percent_of_their_mean_size": 11.7}, "PBEsol against r²SCAN+rVV10": {"on_each_member's_sign": {"agree": 4, "disagree": 0}, "on_each_pair's_order": {"agree": 3, "disagree": 0, "too_close_to_tell": 3}, "mean_difference": -0.39, "mean_absolute_difference_as_percent_of_the_mean_size": 11.5, "mean_absolute_difference_in_changes_between_members_as_percent_of_their_mean_size": 15.5}, "LDA against r²SCAN+rVV10": {"on_each_member's_sign": {"agree": 4, "disagree": 0}, "on_each_pair's_order": {"agree": 5, "disagree": 0, "too_close_to_tell": 1}, "mean_difference": -0.393, "mean_absolute_difference_as_percent_of_the_mean_size": 11.5, "mean_absolute_difference_in_changes_between_members_as_percent_of_their_mean_size": 2.9}, "HSE06 against r²SCAN+rVV10": {"on_each_member's_sign": {"agree": 4, "disagree": 0}, "on_each_pair's_order": {"agree": 5, "disagree": 0, "too_close_to_tell": 1}, "mean_difference": 1.1, "mean_absolute_difference_as_percent_of_the_mean_size": 32.4, "mean_absolute_difference_in_changes_between_members_as_percent_of_their_mean_size": 6.8}}}, {"quantity": "the barrier to uniform reversal by the tetragonal structure, in meV per formula unit", "methods_and_checks": ["DFT, from structures that the learned potential PET-MAD proposed. Each semilocal functional has its own relaxations, and any other method is a single point on those of r²SCAN+rVV10. A barrier is its top over the starting state, so it leaves out the larger climb from any lower structure on the way. Barriers have no measured values. The nearest checks against measurements follow, for r²SCAN+rVV10. The steepest slope of a uniform reversal's energy against its polarisation, on the route where it's least, against the coercive fields along c of (111) HfO2 films with Ce, Y or Zr: 7.7 times as large on 5 values (mark 50%). This missed our marks. Films switch by nuclei and moving walls."], "members": [{"member": "Mg", "note": "Its own record lists a doubt. In r²SCAN the band by the tetragonal structure settled on another way than in r²SCAN+rVV10, so its top (70.5 meV per formula unit) isn't counted as this route's barrier.", "r²SCAN+rVV10": 71.1, "PBEsol": 67.0, "LDA": 67.6, "HSE06": 61.8}, {"member": "Ca", "r²SCAN+rVV10": 70.9, "r²SCAN": 68.4, "PBEsol": 66.5, "LDA": 66.8, "HSE06": 63.4}, {"member": "Sr", "r²SCAN+rVV10": 66.8, "r²SCAN": 63.9, "PBEsol": 62.6, "LDA": 63.2, "HSE06": 59.2}, {"member": "Ba", "note": "Its own record lists a doubt. In r²SCAN the band by the tetragonal structure settled on another way than in r²SCAN+rVV10, so its top (59.4 meV per formula unit) isn't counted as this route's barrier.", "r²SCAN+rVV10": 65.6, "PBEsol": 61.2, "LDA": 62.8, "HSE06": 56.8}], "agreement": {"margin": 2.0, "all methods": {"on_each_member's_sign": {"agree": 4, "disagree": 0}, "on_each_pair's_order": {"agree": 4, "disagree": 0, "too_close_to_tell": 2}}, "PBEsol against r²SCAN+rVV10": {"on_each_member's_sign": {"agree": 4, "disagree": 0}, "on_each_pair's_order": {"agree": 4, "disagree": 0, "too_close_to_tell": 2}, "mean_difference": -4.27, "mean_absolute_difference_as_percent_of_the_mean_size": 6.2, "mean_absolute_difference_in_changes_between_members_as_percent_of_their_mean_size": 5.3}, "LDA against r²SCAN+rVV10": {"on_each_member's_sign": {"agree": 4, "disagree": 0}, "on_each_pair's_order": {"agree": 4, "disagree": 0, "too_close_to_tell": 2}, "mean_difference": -3.5, "mean_absolute_difference_as_percent_of_the_mean_size": 5.1, "mean_absolute_difference_in_changes_between_members_as_percent_of_their_mean_size": 19.4}, "HSE06 against r²SCAN+rVV10": {"on_each_member's_sign": {"agree": 4, "disagree": 0}, "on_each_pair's_order": {"agree": 4, "disagree": 0, "too_close_to_tell": 2}, "mean_difference": -8.3, "mean_absolute_difference_as_percent_of_the_mean_size": 12.1, "mean_absolute_difference_in_changes_between_members_as_percent_of_their_mean_size": 32.0}, "r²SCAN against r²SCAN+rVV10": {"on_each_member's_sign": {"agree": 2, "disagree": 0}, "on_each_pair's_order": {"agree": 1, "disagree": 0}, "mean_difference": -2.7, "mean_absolute_difference_as_percent_of_the_mean_size": 3.9, "mean_absolute_difference_in_changes_between_members_as_percent_of_their_mean_size": 9.8}}}, {"quantity": "the barrier to uniform reversal across the cation planes, in meV per formula unit", "methods_and_checks": ["DFT, from structures that the learned potential PET-MAD proposed. Each semilocal functional has its own relaxations, and any other method is a single point on those of r²SCAN+rVV10. A barrier is its top over the starting state, so it leaves out the larger climb from any lower structure on the way. Barriers have no measured values. The nearest checks against measurements follow, for r²SCAN+rVV10. The steepest slope of a uniform reversal's energy against its polarisation, on the route where it's least, against the coercive fields along c of (111) HfO2 films with Ce, Y or Zr: 7.7 times as large on 5 values (mark 50%). This missed our marks. Films switch by nuclei and moving walls."], "members": [{"member": "Mg", "r²SCAN+rVV10": 158.4, "r²SCAN": 171.5, "PBEsol": 160.3, "LDA": 157.1, "HSE06": 187.8}, {"member": "Ca", "r²SCAN+rVV10": 158.9, "r²SCAN": 171.7, "PBEsol": 159.1, "LDA": 156.9, "HSE06": 187.6}, {"member": "Sr", "r²SCAN+rVV10": 153.7, "r²SCAN": 165.7, "PBEsol": 153.0, "LDA": 150.5, "HSE06": 181.0}, {"member": "Ba", "r²SCAN+rVV10": 143.4, "r²SCAN": 154.3, "PBEsol": 142.0, "LDA": 139.8, "HSE06": 168.6}], "agreement": {"margin": 2.0, "all methods": {"on_each_member's_sign": {"agree": 4, "disagree": 0}, "on_each_pair's_order": {"agree": 5, "disagree": 0, "too_close_to_tell": 1}}, "r²SCAN against r²SCAN+rVV10": {"on_each_member's_sign": {"agree": 4, "disagree": 0}, "on_each_pair's_order": {"agree": 5, "disagree": 0, "too_close_to_tell": 1}, "mean_difference": 12.2, "mean_absolute_difference_as_percent_of_the_mean_size": 7.9, "mean_absolute_difference_in_changes_between_members_as_percent_of_their_mean_size": 14.5}, "PBEsol against r²SCAN+rVV10": {"on_each_member's_sign": {"agree": 4, "disagree": 0}, "on_each_pair's_order": {"agree": 5, "disagree": 0, "too_close_to_tell": 1}, "mean_difference": 0.0, "mean_absolute_difference_as_percent_of_the_mean_size": 0.7, "mean_absolute_difference_in_changes_between_members_as_percent_of_their_mean_size": 21.1}, "LDA against r²SCAN+rVV10": {"on_each_member's_sign": {"agree": 4, "disagree": 0}, "on_each_pair's_order": {"agree": 5, "disagree": 0, "too_close_to_tell": 1}, "mean_difference": -2.52, "mean_absolute_difference_as_percent_of_the_mean_size": 1.6, "mean_absolute_difference_in_changes_between_members_as_percent_of_their_mean_size": 15.8}, "HSE06 against r²SCAN+rVV10": {"on_each_member's_sign": {"agree": 4, "disagree": 0}, "on_each_pair's_order": {"agree": 5, "disagree": 0, "too_close_to_tell": 1}, "mean_difference": 27.6, "mean_absolute_difference_as_percent_of_the_mean_size": 18.0, "mean_absolute_difference_in_changes_between_members_as_percent_of_their_mean_size": 27.3}}}, {"quantity": "the barrier on the lowest free path found, in meV per formula unit", "methods_and_checks": ["DFT, from structures that the learned potential PET-MAD proposed. Each semilocal functional has its own relaxations, and any other method is a single point on those of r²SCAN+rVV10. A barrier is its top over the starting state, so it leaves out the larger climb from any lower structure on the way. On a free path the rows of atoms needn't reverse in step, so its barrier depends on the cell's size. The main method is r²SCAN+rVV10. The other methods have only the saddle that is highest in the main one. Barriers have no measured values. The nearest checks against measurements follow, for r²SCAN+rVV10. The steepest slope of a uniform reversal's energy against its polarisation, on the route where it's least, against the coercive fields along c of (111) HfO2 films with Ce, Y or Zr: 7.7 times as large on 5 values (mark 50%). This missed our marks. Films switch by nuclei and moving walls."], "members": [{"member": "Mg", "r²SCAN+rVV10": 55.0, "PBEsol": 54.1, "LDA": 54.0}, {"member": "Ca", "r²SCAN+rVV10": 56.7, "r²SCAN": 60.9, "PBEsol": 55.6, "LDA": 55.4}, {"member": "Sr", "r²SCAN+rVV10": 56.8, "PBEsol": 55.9, "LDA": 56.1}, {"member": "Ba", "r²SCAN+rVV10": 49.0, "r²SCAN": 49.3, "PBEsol": 46.2, "LDA": 49.6}]}, {"quantity": "the polarisation that reverses by the tetragonal structure, in μC/cm²", "methods_and_checks": ["DFT, from structures that the learned potential PET-MAD proposed. Each semilocal functional has its own relaxations, and any other method is a single point on those of r²SCAN+rVV10. The nearest checks against measurements follow, for r²SCAN+rVV10. The polarisation by the tetragonal route, against spontaneous ones inferred from Y-doped HfO2 films: 12% off on 3 values (mark 20%). This met our marks. That polarisation, against √3 times the remanent one of (111) HfO2 films with Ce, Y or Zr: 2.1 times as large on 5 values (mark 20%); the changes are 46% off; 2 of 2 go the right way. This missed our marks. A remanent value counts only the part of a film that is polar and switches."], "members": [{"member": "Mg", "r²SCAN+rVV10": 54.0, "r²SCAN": 51.9, "PBEsol": 54.4, "LDA": 57.0}, {"member": "Ca", "r²SCAN+rVV10": 54.3, "r²SCAN": 52.1, "PBEsol": 54.6, "LDA": 57.1}, {"member": "Sr", "r²SCAN+rVV10": 54.1, "r²SCAN": 51.7, "PBEsol": 54.3, "LDA": 56.9}, {"member": "Ba", "r²SCAN+rVV10": 54.1, "r²SCAN": 51.5, "PBEsol": 54.2, "LDA": 57.0}], "agreement": {"margin": 0.3, "all methods": {"on_each_member's_sign": {"agree": 4, "disagree": 0}, "on_each_pair's_order": {"agree": 0, "disagree": 0, "too_close_to_tell": 6}}, "r²SCAN against r²SCAN+rVV10": {"on_each_member's_sign": {"agree": 4, "disagree": 0}, "on_each_pair's_order": {"agree": 0, "disagree": 0, "too_close_to_tell": 6}, "mean_difference": -2.32, "mean_absolute_difference_as_percent_of_the_mean_size": 4.3, "mean_absolute_difference_in_changes_between_members_as_percent_of_their_mean_size": null}, "PBEsol against r²SCAN+rVV10": {"on_each_member's_sign": {"agree": 4, "disagree": 0}, "on_each_pair's_order": {"agree": 0, "disagree": 0, "too_close_to_tell": 6}, "mean_difference": 0.25, "mean_absolute_difference_as_percent_of_the_mean_size": 0.5, "mean_absolute_difference_in_changes_between_members_as_percent_of_their_mean_size": null}, "LDA against r²SCAN+rVV10": {"on_each_member's_sign": {"agree": 4, "disagree": 0}, "on_each_pair's_order": {"agree": 0, "disagree": 0, "too_close_to_tell": 6}, "mean_difference": 2.88, "mean_absolute_difference_as_percent_of_the_mean_size": 5.3, "mean_absolute_difference_in_changes_between_members_as_percent_of_their_mean_size": null}}}, {"quantity": "the polarisation that reverses across the cation planes, in μC/cm²", "methods_and_checks": ["DFT, from structures that the learned potential PET-MAD proposed. Each semilocal functional has its own relaxations, and any other method is a single point on those of r²SCAN+rVV10. The nearest checks against measurements follow, for r²SCAN+rVV10. The polarisation by the tetragonal route, against spontaneous ones inferred from Y-doped HfO2 films: 12% off on 3 values (mark 20%). This met our marks. That polarisation, against √3 times the remanent one of (111) HfO2 films with Ce, Y or Zr: 2.1 times as large on 5 values (mark 20%); the changes are 46% off; 2 of 2 go the right way. This missed our marks. A remanent value counts only the part of a film that is polar and switches."], "members": [{"member": "Mg", "r²SCAN+rVV10": 68.4, "r²SCAN": 70.0, "PBEsol": 68.2, "LDA": 67.8}, {"member": "Ca", "r²SCAN+rVV10": 67.6, "r²SCAN": 69.1, "PBEsol": 67.5, "LDA": 67.0}, {"member": "Sr", "r²SCAN+rVV10": 67.4, "r²SCAN": 69.1, "PBEsol": 67.4, "LDA": 66.8}, {"member": "Ba", "r²SCAN+rVV10": 67.1, "r²SCAN": 69.0, "PBEsol": 67.1, "LDA": 66.5}], "agreement": {"margin": 0.3, "all methods": {"on_each_member's_sign": {"agree": 4, "disagree": 0}, "on_each_pair's_order": {"agree": 3, "disagree": 0, "too_close_to_tell": 3}}, "r²SCAN against r²SCAN+rVV10": {"on_each_member's_sign": {"agree": 4, "disagree": 0}, "on_each_pair's_order": {"agree": 3, "disagree": 0, "too_close_to_tell": 3}, "mean_difference": 1.67, "mean_absolute_difference_as_percent_of_the_mean_size": 2.5, "mean_absolute_difference_in_changes_between_members_as_percent_of_their_mean_size": 31.7}, "PBEsol against r²SCAN+rVV10": {"on_each_member's_sign": {"agree": 4, "disagree": 0}, "on_each_pair's_order": {"agree": 4, "disagree": 0, "too_close_to_tell": 2}, "mean_difference": -0.075, "mean_absolute_difference_as_percent_of_the_mean_size": 0.1, "mean_absolute_difference_in_changes_between_members_as_percent_of_their_mean_size": 17.1}, "LDA against r²SCAN+rVV10": {"on_each_member's_sign": {"agree": 4, "disagree": 0}, "on_each_pair's_order": {"agree": 4, "disagree": 0, "too_close_to_tell": 2}, "mean_difference": -0.6, "mean_absolute_difference_as_percent_of_the_mean_size": 0.9, "mean_absolute_difference_in_changes_between_members_as_percent_of_their_mean_size": 0.0}}}]}